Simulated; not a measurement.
{"step": "Zn(C2H5)2* → Zn(C2H5)* + C2H5*", "covered_by": "I*, 6 in the cell, or 5.3 a nm²", "face": "Mo(110)", "about": "Part of a network of reactions for the thermal atomic layer deposition of Mo on itself. The slab was cut from the crystal at rev-vdW-DF2's lattice (a = 3.149 Å), and is 6.7 Å thick, with its lowest 50% of atoms held. In rev-vdW-DF2's tests of this slab with Cl, CO and an adatom, a finer k-mesh than the energies' moved an energy of adsorption by up to 0.03 eV (1.5%), a wider cell (where the site was the same) by 0.02 eV (0.8%), and more held layers by 0.02 eV (0.9%), where the percentages are of those energies' mean size. ", "method": "Plane-wave PAW DFT in our DFT code. rev-vdW-DF2 made the structures and vibrations, from starts that learned potentials proposed, and r²SCAN+rVV10, optB88-vdW and RPBE are single points on those structures. optB88-vdW is close kin to rev-vdW-DF2, so their agreement shows little. RPBE has no dispersion, so it binds large fragments too weakly, to the slab and to each other. A star marks what is adsorbed. Energies are electronic, with no zero-point energy unless they say so. PET-MAD ran with D3 dispersion. The slab is Mo64, with its lowest 32 atoms held, in a cell of 1.12 nm² by 25 Å, with a dipole correction. Its k-mesh is 2×2 shifted for structures and 3×3 for energies, which are extrapolated from a Gaussian smearing of 0.2 eV. Each energy had a search for lower electronic states. rev-vdW-DF2's also tested for a magnet, and the other methods have spin only where it found one. In a bond or a structure the slab's atoms are marked (s) and the layer's (l), and z is from the slab's highest atom under the layer alone. Atoms count as bonded within 1.22 times the sum of their covalent radii plus 0.1 Å, and hollows of different stacking aren't told apart. Wavenumbers are with the slab held still, so by the reduced mass the stretch of a bond to one of its atoms is too low, by up to about half where that atom is much the lighter. The layer is held still too, so the stretch of a heavy atom's bond to one of its light atoms can be several times too low. The layer's copies are spectators, and whatever the equation names is added to them. Every structure has that same count, which stay whole on the slab but are arranged anew, and its energy is taken against the layer alone, as its own search arranged it, which needn't be the lowest way. What is added can squeeze the spectators into the rest of a small cell, which can cost more than on a wide face at this coverage. Only a metal atom that is added, bare or in a complex, may bond to spectators, and not if one of its ligands is their like. Any other bond to one counts as another species, and so as another step. Whether such a layer would form, or last at a process's temperature, isn't tested here. Each reactant and product is at its lowest found, in a cell of its own with the whole layer. But Zn(C2H5)2* was sought by landing the free molecule, so a lower form may lie behind a barrier. A path may pass through such a form, and the values still count from the given one.", "the_layer_alone_in_rev-vdW-DF2": {"copies_by_their_bonds": {"I to 3 Mo": 6}}, "search": "The learned potential PET-MAD began 18 scans and 40 guesses with the bonds half made, tried tops in 64 further arrangements of the spectators, and refined the lowest. DFT tried 3 of its lowest paths, and a lower one may exist. Moves between sites, of the spectators too, are taken to be faster than the step.", "known_errors": ["Against 15 barriers of small molecules on Ru, Rh, Ir and NiAl, derived from measurements (three are those of functionals that match molecular beams, one of them RPBE), the mean absolute error was 0.41 eV (46% of the mean size) in rev-vdW-DF2, 0.50 (55%) in r²SCAN+rVV10, 0.35 (39%) in optB88-vdW and 0.16 (18%) in RPBE. On average rev-vdW-DF2 put the 7 from the gas 0.56 eV (77%) too low, the 5 splittings on the surface 0.29 eV (31%) too low and the 3 recombinations 0.28 eV (22%) too high. In rev-vdW-DF2, 29 differences between them of over 0.2 eV (0.87 on average) were 58% off, and 86% had the right sign. So rev-vdW-DF2 missed our pass mark (0.2 eV and 25%, with differences under 50% off and 85% right in sign). RPBE met it. Trends between faces are barely tested. No measured case had a halogen, a precursor or a large ligand, or was on Mo or a silicide.", "In all 26 whole reactions that were checked against tabulated enthalpies (of metal halides, carbonyls and RuO₄), all four methods put the way from the gaseous precursor to the film too far uphill, by a mean 1.6 to 1.9 eV a molecule (47% to 57% of the mean size). Their spread doesn't show this error, and how it's shared among the steps is unknown.", "That check is of clean faces. Among spectators only two values were checked, water's binding among O on Ru and CO's barrier to burning among O on Rh (with 0.44 of a layer, against the measured 0.5), and the mean absolute error was 0.18 eV (20% of the mean size) in rev-vdW-DF2, 0.33 (37%) in r²SCAN+rVV10, 0.18 (21%) in optB88-vdW and 0.27 (30%) in RPBE. These are too few for a pass.", "A lower arrangement may exist. A fragment that is no step's reactant has seldom had such a start.", "Of 161 random states and tops on covered faces, a search twice as long from another seed found one lower by over 0.1 eV for 29 (18%), by 1.12 eV at most, and only a higher one for 25. It found one for 1 of the 2 that had none.", "In 14 random cases with no spin in the narrower cells, VASP's r²SCAN+rVV10 gave the saddles' heights over their two ends within 0.008 eV of this program's on average (1.0% of their mean size), and 0.04 eV at worst."], "outcome": "The top is a saddle that was converged on DFT's forces, with a negative curvature along its mode. DFT relaxations from its two sides gave the structures before and after it. Those could stop at 0.05 eV/Å, so either may be a shelf and no true minimum.", "top_above_the_reactants_eV": {"covered": {"rev-vdW-DF2": 0.1, "r²SCAN+rVV10": 0.17, "optB88-vdW": 0.08, "RPBE": 0.03, "range": "0.14 eV, of values near zero (0.09 eV without RPBE)"}, "clean": {"rev-vdW-DF2": 0.04, "r²SCAN+rVV10": 0.09, "optB88-vdW": 0.01, "RPBE": -0.08}}, "top_above_the_free_molecule_eV": {"covered": {"rev-vdW-DF2": -0.79, "r²SCAN+rVV10": -1.02, "optB88-vdW": -0.82, "RPBE": 0.99, "range": "2.01 eV, 222% of their mean size (0.23 eV without RPBE)", "signs": "differ, but only by RPBE's"}, "clean": {"rev-vdW-DF2": -1.65, "r²SCAN+rVV10": -1.93, "optB88-vdW": -1.7, "RPBE": -0.53}}, "rise_of_the_top_from_the_clean_face_eV": {"rev-vdW-DF2": 0.86, "r²SCAN+rVV10": 0.91, "optB88-vdW": 0.87, "RPBE": 1.52, "range": "0.66 eV, 63% of their mean size (0.05 eV without RPBE)", "signs": "agree"}, "entrance": "PET-MAD pressed the molecule through the layer onto the slab and lifted it off in several ways, and DFT relaxed only the highest point of the lowest one or two, with the height of its centre held and springs that keep its bonds from stretching far, which can raise it. A point whose layer then moved by over 0.8 Å is passed over, so the easiest way in may be lower. It lay 2.7 Å from the slab, and at -0.20 eV against the free molecule in rev-vdW-DF2. So no clear barrier over the gas was seen, but the potential may hide one further in.", "rates": {"about": "By transition-state theory, at kT/h over the highest in free energy of the top and the two sides, with no tunnelling, diffusion or count of equivalent paths. Where two fragments meet, a constant is per site, and is to be multiplied by both coverages. The adsorbate's atoms vibrate harmonically on a rigid slab, with imaginary modes and those under 50 cm⁻¹ raised to that, which understates the entropy of what is loosely bound. They leave out the layer's own vibrations and the entropy of its arrangements. The products apart have no energy here, so no rise to them is counted.", "°C": [200, 300, 400], "forward": {"rev-vdW-DF2_zero_point_change_to_the_top_eV": -0.01, "rev-vdW-DF2_prefactor_over_the_top_at_300_°C_per_s": "2.4e+12", "log10_rate_constant_per_s": {"rev-vdW-DF2": [11.5, 11.6, 11.8], "r²SCAN+rVV10": [10.7, 11.0, 11.2], "optB88-vdW": [11.6, 11.8, 11.9], "RPBE": [12.2, 12.2, 12.2], "range": [1.5, 1.2, 1.0], "range_without_RPBE": [0.9, 0.8, 0.7]}}, "from_the_gas": {"about": "Of an ideal gas that is trapped at every collision, and then either leaves or takes this step, on 15 sites a nm². It assumes a free way to where the path begins, which may be a ready hole in the layer, so the real chance may be orders of magnitude lower.", "collisions_per_site_and_s_at_10_Pa": [7300.0, 6600.0, 6100.0], "log10_chance_per_collision_if_the_way_in_is_free": {"rev-vdW-DF2": [0.0, 0.0, -0.2], "r²SCAN+rVV10": [0.0, 0.0, 0.0], "optB88-vdW": [0.0, 0.0, -0.1], "RPBE": [-16.4, -14.4, -13.0], "range": [16.4, 14.4, 13.0], "range_without_RPBE": [0.0, 0.0, 0.2]}}}, "in_rev-vdW-DF2": {"apart": {"Zn(C2H5)2*": "Zn to 3 Mo; C to 1 Mo", "C2H5*": "C to 3 Mo; C to 1 Mo; H to 1 Mo"}, "along_the_path": {"before": {"eV_against_the_top_on_the_structures_mesh": -0.15, "parting_Zn1–C9_Å": 2.07, "bonded": "Zn to 4 Mo; C to 1 Mo"}, "top": {"eV_against_the_top_on_the_structures_mesh": 0.0, "parting_Zn1–C9_Å": 2.57, "bonded": "Zn to 3 Mo; C to 1 Mo"}, "after": {"eV_against_the_top_on_the_structures_mesh": -0.45, "parting_Zn1–C9_Å": 4.39, "bonded": "Zn to 3 Mo; C to 2 Mo; H to 1 Mo"}}, "at_the_top": {"bonds_to_the_slab_Å": {"Zn1–Mo(s)": [2.67, 2.79, 2.89], "C9–Mo(s)": [2.32]}, "own_bonds_Å": {"Zn1–C2": 1.99, "C2–C5": 1.53, "C9–C12": 1.53}, "bader_charge_e": -0.4, "bader_charges_e": {"Zn1": 0.38, "C2": -0.27, "C5": 0.04, "C9": -0.38, "C12": 0.02}, "work_function_eV": {"the_layer_alone": 4.17, "with_it": 4.18}, "wavenumbers_cm-1": "77i 60 75 82 103 121 133 160 192 215 236 246 274 302 422 479 610 848 897 913 930 982 988 1115 1129 1186 1207 1347 1357 1359 1401 1431 1435 1445 1450 2842 2870 2898 2910 2921 2960 2963 2974 2991 3017", "to_the_nearest_spectators_Å": ["H10–I(l) 2.73", "H10–I(l) 2.97", "Zn1–I(l) 3.22"], "structure_Å": "Zn1 0.00 0.00 2.18; C2 0.45 0.67 4.00; H3 0.42 1.77 3.90; H4 1.50 0.40 4.20; C5 -0.46 0.20 5.13; H6 -1.50 0.53 4.98; H7 -0.48 -0.89 5.23; H8 -0.14 0.61 6.11; C9 -0.42 -2.53 2.38; H10 -0.95 -3.49 2.22; H11 -1.20 -1.93 2.89; C12 0.72 -2.81 3.36; H13 1.50 -3.43 2.91; H14 0.33 -3.36 4.24; H15 1.19 -1.90 3.74; Mo(s) -0.56 -1.96 0.13; Mo(s) -1.58 0.58 -0.05; Mo(s) 1.12 0.66 -0.15; I(l) -3.66 -3.79 2.26; I(l) 0.12 -6.26 2.27; I(l) -3.22 0.05 2.28"}}, "notes": ["Where a top lies below the reactants or the products, the barrier is only the rise to the higher of those.", "In RPBE the reactant lies above the free molecule at this structure, so barriers and rates from that state mean little there."], "doubts": ["Some of these results are doubtful; see the notes after them."], "notes_on_the_results": {"doubts": ["In rev-vdW-DF2 1 of 5 starts of Zn(C2H5)2* on the clean face didn't stay as they were. The lowest of those became Zn(C2H5)* + C2H5*, 0.85 eV below the given state, which may be short-lived.", "On PET-MAD 19 of 112 starts of Zn(C2H5)2* on the clean face broke up, so it may split as it lands. Its state is only the lowest that stayed whole."]}, "run_times": ["a search for a fragment's layers with the learned potential PET-MAD (74 atoms): 528 s on 16 vCPUs (AMD EPYC).", "anneals by molecular dynamics, and relaxations with a learned potential, and not DFT (70 atoms): 91 s on one shared H100.", "relaxations with a learned potential, and not DFT (70 atoms): 1 s on one shared H100.", "rev-vdW-DF2 relaxation of a slab in our DFT code, 4 runs (70 atoms): 46 to 75 s each on 16 vCPUs (AMD EPYC).", "rev-vdW-DF2 single point on a slab in our DFT code, with a search for lower electronic states, 4 runs (70 to 85 atoms): 30 to 341 s each on 16 vCPUs (AMD EPYC).", "a search for a fragment's poses with the learned potential PET-MAD (79 atoms): 769 s on 16 vCPUs (AMD EPYC).", "a search for a step's saddles with the learned potential PET-MAD, 2 runs (79 to 85 atoms): 1,144 to 1,329 s each on 16 vCPUs (AMD EPYC).", "a search for a fragment's poses among spectators with the learned potential PET-MAD (85 atoms): 613 s on 16 vCPUs (Intel Xeon).", "rev-vdW-DF2 search for a saddle and its ends in our DFT code, with the learned potential PET-MAD choosing the steps (85 atoms): 857 s on 16 vCPUs (AMD EPYC).", "r²SCAN+rVV10 single point on a slab in our DFT code, with a search for lower electronic states, 2 runs (70 to 85 atoms): 235 to 316 s each on 16 vCPUs (AMD EPYC).", "optB88-vdW single point on a slab in our DFT code, with a search for lower electronic states, 2 runs (70 to 85 atoms): 128 to 159 s each on 16 vCPUs (Intel Xeon).", "RPBE single point on a slab in our DFT code, with a search for lower electronic states, 2 runs (70 to 85 atoms): 58 to 113 s each on 16 vCPUs (AMD EPYC, Intel Xeon).", "rev-vdW-DF2 force constants of an adsorbate by finite differences in our DFT code, 3 runs (85 atoms): 486 to 950 s each on 16 vCPUs (AMD EPYC, Intel Xeon)."]}